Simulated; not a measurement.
{"formula": "Sc2Ga3Si2", "space_group": "C2/m", "property": "electric field gradients and quadrupole couplings", "method": {"name": "r²SCAN", "program": "dft", "known_error": "In our tests on 74 crystals, 83 quadrupole couplings of various elements lay typically 10% from the measured ones, and within 25% four times in five, though small ones can be far off."}, "notes": ["The gradients are for atoms at rest. Vzz is the tensor's principal value of largest size. A coupling is the size of eQVzz/h, for the isotope's tabulated quadrupole moment Q (Stone, IAEA, INDC(NDS)-0833, 2021). A site's number counts its element's sites in the structure's order."], "caution": "Some of these results are doubtful; see the notes after them.", "structure": {"cell": {"a": 9.727, "b": 3.879, "c": 6.4, "beta": 100.03}, "sites": [["Sc", "4i", 0.3853, 0, 0.6882], ["Ga", "2a", 0, 0, 0], ["Ga", "4i", 0.3015, 0, 0.1432], ["Si", "4i", 0.0986, 0, 0.6281]], "relaxed_in": "r²SCAN", "starting_structure": "a calculated one from the Alexandria database"}, "values": {"sites": {"Sc": {"Vzz_1e21_V_per_m2": -1.2, "asymmetry": 0.89, "isotope": "45Sc", "quadrupole_coupling_size_MHz": 6.39, "highest_NQR_line_MHz": 1.25}, "Ga1": {"Vzz_1e21_V_per_m2": 6.77, "asymmetry": 0.57, "Vzz_axis": "at 48° to its shortest bond (to Si)", "isotope": "69Ga", "quadrupole_coupling_size_MHz": 28.0, "highest_NQR_line_MHz": 14.7}, "Ga2": {"Vzz_1e21_V_per_m2": 2.39, "asymmetry": 0.68, "Vzz_axis": "at 52° to its shortest bond (to Si)", "isotope": "69Ga", "quadrupole_coupling_size_MHz": 9.87, "highest_NQR_line_MHz": 5.3}, "Si": {"Vzz_1e21_V_per_m2": 1.25, "asymmetry": 0.83}}}, "ground_state": {"method": "r²SCAN", "program": "dft", "energy_above_hull_meV_per_atom": 47, "magnetic_order": "none"}, "notes_on_the_results": {"notes": ["By Löwdin's projections, Ga1's p orbital along the axis of Vzz holds 0.56 electrons, and the two across it 0.75 each on average; Ga2's p orbital along the axis of Vzz holds 0.71 electrons, and the two across it 0.76 each on average. These counts move charge from anions to cations, so they compare only between sites with like neighbours, and to about 0.03 electron. In our tests an imbalance of under 0.2 electron followed the gradient poorly.", "At Sc and Si, a coarser mesh of k-points may change the gradient by up to a quarter, or by 0.04 × 10²¹ V/m² where it is small.", "Where the asymmetry is near 1, Vzz's sign and axis say little."]}, "run_times": {"this_property": ["r²SCAN single point with electric field gradients, 2 runs (7 atoms): 19 s (1,600 k-points) and 25 s (3,750 k-points) on 16 vCPUs (AMD EPYC).", "r²SCAN single point (7 atoms, 784 k-points): 12 s on 16 vCPUs (AMD EPYC).", "Together these used 15 vCPU-minutes."]}}